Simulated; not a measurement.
{"material": "amorphous Sn₄₂In₃₁Ga₂₇ oxide", "nominal_atomic_percent": {"Ga": 9.96, "In": 11.44, "O": 63.1, "Sn": 15.5}, "how_its_cells_were_made": "The learned potential PET-MAD-S 1.6 cooled 6 melts of about 102 atoms (starting temperature 3400 to 3900 K) at 75 to 86 K/ps, with its pressure corrected to DFT's, to 45% of their starting temperature, and then to 300 K in a few ps. VASP, in r²SCAN+rVV10 without spin, then relaxed each glass's atoms and volume at 0 K. Springs kept the hot anions from pairing. So fast a quench leaves more disorder than a real glass has, and the composition may really crystallise or unmix.", "cell": "Number 2 of 6. One cell's values scatter about the glass's.", "atoms_in_the_cell": {"Ga": 10, "In": 12, "O": 65, "Sn": 16}, "structure": {"method": "A learned potential's quench, last relaxed in r²SCAN+rVV10 by our DFT code.", "cubic_cell_side_angstrom": 10.899, "positions_angstrom": {"Ga": [[10.31, 3.68, 9.97], [5.81, 9.23, 10.36], [0.21, 1.75, 1.96], [9.96, 3.73, 4.1], [8.12, 4.01, 1.54], [4.16, 3.71, 0.94], [9.26, 1.29, 7.65], [5.96, 1.52, 0.32], [0.37, 7.26, 10.37], [1.01, 4.87, 1.02]], "In": [[0.54, 9.14, 2.35], [4.13, 4.53, 6.62], [3.13, 0.64, 2.31], [7.29, 3.3, 6.21], [1.44, 6.63, 4.23], [6.22, 10.12, 4.23], [10.82, 4.7, 6.74], [6.28, 6.76, 7.75], [2.85, 9.3, 9.86], [0.85, 10.59, 5.66], [3.86, 8.43, 5.87], [9.19, 8.05, 5.25]], "O": [[2.23, 7.93, 2.63], [5.45, 6.97, 5.76], [10.4, 9.27, 6.83], [8.57, 3.62, 10.58], [5.69, 4.23, 5.05], [0.51, 5.18, 9.99], [5.22, 6.48, 2.28], [8.01, 9.85, 5.22], [6.7, 10.81, 0.02], [10.58, 10.25, 3.97], [0.06, 3.21, 8.26], [2.79, 4.66, 0.23], [10.55, 7.52, 3.64], [10.68, 0.79, 8.7], [8.0, 5.86, 1.07], [9.21, 9.72, 10.04], [6.96, 2.43, 1.61], [1.88, 2.31, 2.76], [9.67, 4.63, 2.52], [4.64, 7.7, 10.85], [2.61, 10.89, 4.41], [6.9, 8.42, 0.82], [4.24, 1.85, 0.85], [1.58, 5.79, 7.52], [4.76, 8.76, 3.79], [1.65, 5.14, 2.7], [6.23, 4.5, 7.55], [0.02, 6.53, 1.1], [2.18, 7.18, 9.97], [9.66, 0.71, 0.86], [8.27, 2.82, 8.0], [0.31, 3.08, 0.6], [2.2, 0.79, 6.91], [4.68, 10.33, 9.28], [7.86, 7.05, 3.83], [5.01, 10.2, 6.21], [4.21, 6.0, 8.14], [4.95, 1.03, 3.75], [2.56, 8.82, 7.81], [9.84, 2.08, 3.28], [3.32, 2.9, 5.48], [0.7, 3.96, 4.93], [1.13, 0.15, 1.6], [1.98, 0.55, 9.92], [8.15, 7.49, 6.99], [9.99, 1.15, 5.97], [3.13, 5.54, 4.93], [7.91, 10.87, 7.84], [3.81, 9.9, 1.08], [6.69, 8.66, 8.8], [10.7, 6.63, 5.97], [7.12, 5.97, 9.5], [1.83, 8.34, 5.45], [2.93, 3.46, 8.41], [6.08, 2.05, 9.46], [9.49, 8.68, 1.68], [7.39, 1.88, 4.67], [7.65, 10.78, 2.78], [5.37, 1.78, 6.82], [9.04, 4.27, 5.59], [5.66, 4.46, 0.09], [7.09, 4.45, 3.08], [0.91, 9.05, 10.9], [4.31, 3.74, 2.78], [10.38, 7.59, 8.8]], "Sn": [[2.59, 5.38, 9.22], [6.94, 3.89, 9.33], [4.06, 8.16, 2.0], [6.14, 6.01, 4.06], [8.96, 0.53, 4.29], [6.25, 6.47, 0.38], [0.91, 7.74, 7.29], [8.73, 8.9, 8.28], [5.95, 0.37, 8.07], [6.01, 2.77, 3.42], [8.26, 10.04, 1.01], [9.28, 6.73, 2.3], [3.86, 0.99, 5.64], [2.52, 3.82, 3.9], [1.66, 1.89, 8.46], [0.07, 10.81, 10.48]]}}, "density": {"method": "The volume that VASP's r²SCAN+rVV10 gave after the learned potential's quench.", "known_error": "It was 4% from the measured density (root mean square) in 45 oxide glasses and dense films.", "g_per_cm3": 6.43}, "thermal_conductivity": {"method": "Calculated by the harmonic theory of Allen and Feldman, in r²SCAN+rVV10 without spin, by our plane-wave PAW DFT code. That relaxed the cell's atoms again at its volume, to 0.003 eV/Å, and found its force constants by perturbation theory, at 500 eV and Γ. They were interpolated to 4×4×4 wavevectors, with the long-ranged forces of the Born charges. A mode's diffusivity sums its couplings to the others by the heat flux, and we gave that sum's delta function a Gaussian's standard deviation of 1 meV, which is four spacings of the lower half of the modes. The modes have Bose–Einstein statistics, and the structure is frozen at every temperature. Anharmonicity, the long free paths of sound waves, any electrons' heat and a film's interfaces are left out.", "known_error": "It usually reads low, and it failed its check on films. For about 55 bulk oxide glasses at room temperature, it gave a median 0.8 of the measured value, and 0.65 to 1.1 for eight in ten. About a quarter of those were measured as diffusivities, which we multiplied by our own heat capacities. For 19 oxide and nitride films the median was 0.8 too, but that range was 0.5 to 1.6, and it predicted the changes between one laboratory's films no better than assuming none. In–Zn and In–Ga–Zn oxides read 0.45 to 0.75, and no oxide of Hf or Zr could be checked. Other temperatures are nearly unchecked, and the cold values can be much lower still, as Si₃N₄'s was at 100 K.", "at_300_k_w_per_m_k": 0.84, "along_x_y_and_z_at_300_k_w_per_m_k": [0.832, 0.832, 0.857], "by_temperature_w_per_m_k": {"100 K": 0.456, "150 K": 0.609, "200 K": 0.715, "250 K": 0.789, "300 K": 0.84, "400 K": 0.904, "500 K": 0.938, "600 K": 0.959}}, "dielectric_response": {"method": "Perturbation theory in r²SCAN+rVV10 by our DFT code, on a shifted 2×2×2 mesh, with the ions' part from the harmonic modes at Γ. One soft mode can dominate that part in a cell.", "known_error": "These weren't themselves checked against measurements. In 356 oxide cells both constants were a median 2% above those of a method in VASP, whose static constant erred by about 25% against measured oxides. That one was 1.6 to 1.8 times too high for five of nine films with much La or Zr, and only 0.4 to 0.6 of the four highest measured constants, those of Nb₂O₅, SrTa₂O₆, LaLuO₃ and a bismuth borate.", "electronic_dielectric_constant": 4.25, "static_dielectric_constant": 13.7, "mean_born_charges_e": {"Ga": 3.01, "In": 3.4, "O": -2.09, "Sn": 4.04}}, "run_times": ["r²SCAN+rVV10 relaxation, perturbation theory with a field and Allen–Feldman sums in our DFT code (103 atoms): 445 s on 16 vCPUs (AMD EPYC)."]}